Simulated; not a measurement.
{"formula": "InNbF6", "space_group": "R-3", "property": "elastic stiffness", "method": {"name": "r²SCAN, from the stresses under strains of about 1% with the atoms relaxed, at 0 K", "program": "dft", "known_error": "In our tests of r²SCAN on semiconductors and insulators without moments, the bulk modulus was typically 6% from the measured one (167 crystals), and the shear modulus 4%, mostly too high (57)."}, "notes": ["The constants are the independent ones, in Voigt's notation, with x along a and y in the plane of a and b.", "The remaining notes are on the crystal's structure and ground state.", "The gap of a halide in r²SCAN is typically 25 to 35% too narrow, by our tests."], "caution": "The crystal's structure or ground state is in some doubt; see the notes after the results.", "values": {"bulk_modulus_GPa": null, "shear_modulus_GPa": null, "young_modulus_GPa": null, "poisson_ratio": null, "elastically_stable": null, "elastic_constants_GPa": {"C11": 10.7, "C12": 3.9, "C13": 8.4, "C33": 16.8, "C44": 4.8, "C14": -2.4, "C15": -2.8}, "density_g_per_cm3": 3.53}, "structure": {"cell": {"a": 5.365, "c": 18.197}, "sites": [["In", "3a", 0, 0, 0], ["Nb", "3b", 0, 0, 0.5], ["F", "18f", -0.0133, 0.2814, 0.5614]], "relaxed_in": "r²SCAN", "starting_structure": "a calculated one, made by putting other elements into a structure from the Materials Project or the Crystallography Open Database and relaxing it with the learned potential PET-OMat"}, "ground_state": {"method": "r²SCAN", "program": "dft", "energy_above_hull_meV_per_atom": 24, "magnetic_order": "none"}, "notes_on_the_results": {"notes": ["Hill's mean would give a bulk modulus of 8.0 GPa and a shear modulus of 2.3 GPa. Those may be far off, and don't count as results, since a strain in the proportions ε₄ = −0.6, ε₅ = 0.5, ε₆ = 1 costs too little to tell whether the crystal is mechanically stable.", "The remaining notes are on the crystal's structure and ground state.", "The crystal's relaxation moved far from the starting structure.", "The crystal lies 24 meV per atom above another structure of this formula, one from our own calculations in space group P2/c."]}, "run_times": {"this_property": ["r²SCAN relaxation in a fixed cell for the elastic constants, 5 runs (8 atoms, 196 k-points): from 6 s (1 step) to 18 s (5 steps) on 16 vCPUs (AMD EPYC), summing to 65 s."]}}